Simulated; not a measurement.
{"fragment": "Ir(acac)3", "formula": "IrC15H21O6", "abbreviations": {"acac": "acetylacetonate, C5H7O2"}, "face": "Ir(111)", "about": "Part of a network of reactions for the thermal atomic layer deposition of Ir on itself. The slab was cut from the crystal at rev-vdW-DF2's lattice (a = 3.859 Å), and is 11.1 Å thick, with its lowest 67% of atoms held. In rev-vdW-DF2's tests of this slab with Cl, CO and an adatom, a finer k-mesh than the energies' moved an energy of adsorption by up to 0.02 eV (1.0%), a wider cell (where the site was the same) by 0.05 eV (2.3%), and more held layers by 0.06 eV (2.9%), where the percentages are of those energies' mean size.", "method": "Plane-wave PAW DFT. rev-vdW-DF2 made the structures and vibrations, from starts that learned potentials proposed, and r²SCAN+rVV10, optB88-vdW and RPBE are single points on those structures. optB88-vdW is close kin to rev-vdW-DF2, so their agreement shows little, and RPBE has no dispersion, so it binds large fragments too weakly. A star marks what is adsorbed. Each fragment is alone in its cell on a clean face, where a film that grows is crowded and rough. Energies are electronic, with no zero-point energy unless they say so. The slab is Ir150, with its lowest 100 atoms held, in a cell of 1.61 nm² by 32.5 Å, with a dipole correction. Its k-mesh is 2×2 shifted for structures and 3×3 shifted for energies, which are extrapolated from a Gaussian smearing of 0.2 eV. Each energy had a search for lower electronic states. rev-vdW-DF2's also tested for a magnet, and the other methods have spin only where it found one. Free molecules and solids were relaxed in rev-vdW-DF2 too, in cells and meshes of their own, and each method has one cutoff for them and the slab. Atoms count as bonded within 1.22 times the sum of their covalent radii plus 0.1 Å, and hollows of different stacking aren't told apart. Wavenumbers are with the slab held still, so by the reduced mass the stretch of a bond to one of its atoms is too low, by up to about half where that atom is much the lighter.", "search": "The learned potential PET-MAD relaxed 64 starts, which were made by bringing the free molecule down onto the face, so a form that lies behind a barrier isn't among them. It then tried 32 changes to the lowest. Another learned potential relaxed 96 more starts. DFT relaxed 5 of the proposed structures. Its state came from none of those searches' starts, but from a second search or a saddle's descent. Its metal stayed off the slab. ", "known_errors": ["Against 9 binding energies of H, O and small molecules on Ru, Rh and Ir, derived from measurements, the mean absolute error was 0.33 eV (29% of the mean size) in rev-vdW-DF2, 0.49 (43%) in r²SCAN+rVV10, 0.33 (29%) in optB88-vdW and 0.29 (25%) in RPBE. In rev-vdW-DF2, all of them were too strong. RPBE's error is mostly that of NH₃ and two alkanes, which it binds too weakly or not at all. In rev-vdW-DF2, 7 differences between them of over 0.2 eV (0.61 on average) were 25% off, and 100% had the right sign. So rev-vdW-DF2 missed our pass mark (0.2 eV and 25%, with differences under 50% off and 85% right in sign). Trends between faces are barely tested. No measured case had a halogen, a precursor or a large ligand, or was on Mo or a compound.", "In all 26 whole reactions that were checked against tabulated enthalpies (of metal halides, carbonyls and RuO₄), all four methods put the way from the gaseous precursor to the film too far uphill, by a mean 1.6 to 1.9 eV a molecule (47% to 57% of the mean size). Their spread doesn't show this error, and how it's shared among the steps is unknown.", "A random 75 early fragments were searched again, about three times as hard and from another seed. In rev-vdW-DF2 that found a state over 0.1 eV lower (3% of a mean formation energy) in 6 of them, by at most 0.8 eV. The larger ones among them had had about 50 to 65 starts on PET-MAD, where later ones have 112."], "adsorption_energy_eV": {"reaction": "Ir(acac)3(g) → Ir(acac)3*", "rev-vdW-DF2": -2.22, "r²SCAN+rVV10": -3.06, "optB88-vdW": -2.22, "RPBE": 1.53, "range": "4.59 eV, 203% of their mean size (0.84 eV without RPBE)", "signs": "differ, but only by RPBE's"}, "formation_energy_eV": {"reaction": "Ir(solid) + 15 CH4(g) + 6 H2O(g) → Ir(acac)3* + 25.5 H2(g)", "rev-vdW-DF2": 15.06, "r²SCAN+rVV10": 16.26, "optB88-vdW": 14.46, "RPBE": 21.74, "range": "7.28 eV, 43% of their mean size (1.80 eV without RPBE)", "signs": "agree"}, "desorption": {"about": "Whole, by detailed balance with an ideal gas, assuming that every collision sticks with no barrier, on 15 sites a nm². It may react sooner. The adsorbate's atoms vibrate harmonically on a rigid slab, with imaginary modes and those under 50 cm⁻¹ raised to that, which understates the entropy of what is loosely bound.", "°C": [200, 300, 400], "rev-vdW-DF2_zero_point_change_on_adsorbing_eV": -0.06, "free_energy_of_adsorption_at_10_Pa_eV": {"rev-vdW-DF2": [-0.45, -0.06, 0.32], "r²SCAN+rVV10": [-1.28, -0.9, -0.51], "optB88-vdW": [-0.44, -0.06, 0.33]}, "log10_rate_constant_per_s": {"rev-vdW-DF2": [-1.2, 3.0, 5.9], "r²SCAN+rVV10": [-10.1, -4.4, -0.4], "optB88-vdW": [-1.2, 3.0, 5.9], "range": [8.9, 7.4, 6.3]}, "unbound_at_this_structure_or_too_weakly_bound_for_a_rate_in": ["RPBE"]}, "in_rev-vdW-DF2": {"bonded": "C to 1 Ir (×4); O to 1 Ir (×2)", "bonds_to_the_slab_Å": {"C8–Ir(s)": [2.19], "C10–Ir(s)": [2.17], "O15–Ir(s)": [2.11], "C36–Ir(s)": [2.2], "C38–Ir(s)": [2.16], "O43–Ir(s)": [2.12]}, "own_bonds_Å": {"C2–C6": 1.5, "Ir1–O7": 2.0, "C6–O7": 1.27, "C6–C8": 1.45, "C8–C10": 1.51, "C10–C11": 1.52, "Ir1–O15": 2.08, "C10–O15": 1.44, "C16–C20": 1.5, "Ir1–O21": 2.01, "C20–O21": 1.29, "C20–C22": 1.4, "C22–C24": 1.4, "C24–C25": 1.5, "Ir1–O29": 2.01, "C24–O29": 1.29, "C30–C34": 1.5, "Ir1–O35": 2.0, "C34–O35": 1.27, "C34–C36": 1.45, "C36–C38": 1.51, "C38–C39": 1.52, "Ir1–O43": 2.08, "C38–O43": 1.44}, "bader_charge_e": -0.43, "bader_charges_e": {"Ir1": 1.56, "C2": 0.01, "C6": 0.78, "O7": -1.06, "C8": -0.12, "C10": 0.36, "C11": 0.03, "O15": -0.94, "C16": 0.03, "C20": 0.73, "O21": -1.05, "C22": -0.05, "C24": 0.73, "C25": 0.03, "O29": -1.05, "C30": 0.01, "C34": 0.78, "O35": -1.06, "C36": -0.12, "C38": 0.37, "C39": 0.03, "O43": -0.94}, "work_function_eV": {"clean": 5.75, "with_it": 3.88}, "d_band_centre_of_the_bonded_atoms_when_clean_eV": -2.13, "largest_move_of_a_slab_atom_Å": 0.14, "wavenumbers_cm-1": "25 52 56 57 80 83 83 90 95 102 116 123 141 149 173 176 191 199 203 214 219 223 231 236 255 270 275 283 283 289 313 316 328 343 391 397 427 439 447 467 483 485 524 528 537 584 593 630 637 642 652 689 698 700 768 770 776 837 841 929 930 931 945 958 961 982 985 1000 1001 1004 1015 1018 1019 1019 1021 1055 1058 1133 1134 1181 1183 1190 1266 1327 1331 1336 1338 1340 1345 1350 1351 1395 1396 1397 1408 1409 1410 1411 1415 1417 1422 1422 1427 1454 1487 1510 1521 1529 2758 2779 2913 2913 2936 2937 2955 2955 2970 2973 3008 3010 3010 3011 3022 3022 3032 3033 3055 3055 3112", "poses_and_their_eV_above_it_on_the_structures_mesh": [["C to 1 Ir (×4); O to 1 Ir (×2)", 0.0], ["C to 1 Ir (×3); O to 1 Ir", 0.38], ["C to 1 Ir (×2); O to 1 Ir", 0.56], ["C to 1 Ir (×2); O to 1 Ir", 0.64]], "structure_Å": "Ir1 0.00 0.00 3.47; C2 -1.16 4.10 3.28; H3 -0.95 4.90 2.55; H4 -0.84 4.44 4.28; H5 -2.24 3.92 3.31; C6 -0.42 2.84 2.96; O7 -0.85 1.81 3.57; C8 0.74 2.89 2.10; H9 1.14 3.93 2.13; C10 1.91 1.93 2.08; C11 3.01 2.21 3.09; H12 2.60 2.21 4.11; H13 3.80 1.45 3.02; H14 3.46 3.19 2.88; O15 1.46 0.56 2.10; C16 2.47 0.62 6.90; H17 2.31 0.48 7.97; H18 3.30 -0.03 6.57; H19 2.79 1.65 6.71; C20 1.24 0.30 6.09; O21 1.40 0.46 4.83; C22 0.07 -0.11 6.73; H23 0.09 -0.16 7.82; C24 -1.14 -0.46 6.11; C25 -2.34 -0.84 6.95; H26 -3.18 -0.19 6.69; H27 -2.64 -1.88 6.72; H28 -2.13 -0.76 8.02; O29 -1.36 -0.51 4.85; C30 1.10 -4.12 3.24; H31 2.18 -3.95 3.27; H32 0.77 -4.45 4.24; H33 0.86 -4.92 2.52; C34 0.38 -2.84 2.93; O35 0.84 -1.81 3.53; C36 -0.80 -2.86 2.08; H37 -1.21 -3.90 2.11; C38 -1.95 -1.89 2.08; C39 -3.06 -2.16 3.08; H40 -2.65 -2.16 4.11; H41 -3.83 -1.38 3.01; H42 -3.52 -3.13 2.87; O43 -1.49 -0.52 2.11; Ir(s) -0.04 2.49 0.09; Ir(s) 2.69 2.34 0.10; Ir(s) 1.35 0.01 0.07; Ir(s) 0.02 -2.43 0.08; Ir(s) -2.73 -2.27 0.10; Ir(s) -1.40 0.05 0.07"}, "run_times": ["a search for a fragment's poses with the learned potential PET-MAD (193 atoms): 1,381 s on 16 vCPUs (AMD EPYC).", "relaxations with a learned potential, and not DFT (193 atoms): 34 s on one shared H100.", "rev-vdW-DF2 relaxation of a slab, 6 runs (150 to 193 atoms): 177 to 1,426 s each on 16 vCPUs (AMD EPYC).", "a run of the DFT code that needed more memory, 2 runs (150 to 193 atoms): 257 to 388 s each on 16 vCPUs (AMD EPYC).", "rev-vdW-DF2 single point on a slab, with a search for lower electronic states, 2 runs (150 to 193 atoms): 979 to 1,237 s each on 32 vCPUs (AMD EPYC).", "r²SCAN+rVV10 single point on a slab, with a search for lower electronic states, 2 runs (150 to 193 atoms): 796 to 1,011 s each on 16 vCPUs (AMD EPYC).", "optB88-vdW single point on a slab, with a search for lower electronic states, 2 runs (150 to 193 atoms): 234 to 376 s each on 16 vCPUs (AMD EPYC).", "RPBE single point on a slab, with a search for lower electronic states, 2 runs (150 to 193 atoms): 158 to 267 s each on 16 vCPUs (AMD EPYC).", "rev-vdW-DF2 single point on a slab, with a search for lower electronic states (150 atoms): 92 s on 16 vCPUs (AMD EPYC).", "rev-vdW-DF2 force constants of an adsorbate by finite differences in the DFT code, 8 runs (193 atoms): 2,207 to 3,026 s each on 16 vCPUs (AMD EPYC)."]}